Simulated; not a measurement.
{"formula": "PtAl4Ge", "space_group": "P4/mmm", "property": "optical response and colour of a metal", "method": {"name": "r²SCAN", "program": "dft", "known_error": "In our tests on 21 metals, its reflectance near 633 nm missed the measured one by 4 percentage points in the median, but by 19 to 28 in copper, TiN and AuAl₂, and in an earlier test by 38 in VN."}, "notes": ["The spectrum is that of independent particles, without local fields or spin–orbit coupling. The free electrons' damping isn't calculated, but taken as 0.1 eV. The transitions between bands are smeared by 0.1 eV, and their lifetimes, which would smooth peaks and dips, are left out.", "A reflectance is a flat surface's at normal incidence, and the colour is that of its mirror reflection in daylight. They and ε are means over polarisations. The film is free-standing and has that mean ε, and the sunlight is AM1.5G. The sphere is far smaller than the wavelength, and a value for a range is a mean over photon energy.", "The lowest plasmon is taken as the first energy at which ε₁ rises through zero with an ε₂ under 2, or under 5 if that zero is sharp. The strongest peak of energy loss can lie far higher. Over 8 eV ε₁ often grazes zero, so the plasmon can be many eV wide, and another zero could have counted. Its energy hasn't been tested against measurement."], "values": {"unscreened_plasma_energy_of_free_electrons_eV": 4.02, "least_unscreened_plasma_energy_over_polarisations_eV": 3.96, "polarisation_of_plasmon_and_onset": "none, as they are those of the mean ε", "lowest_plasmon_eV": 16.87, "interband_onset_eV": null, "reflectance_percent": {"450 nm": 57, "550 nm": 49, "633 nm": 40, "650 nm": 38}, "permittivity_at_633_nm": {"ε1": 15, "ε2": 9.2}, "interband_ε2": {"0.5 eV": 55, "0.75 eV": 38, "1 eV": 16, "1.25 eV": 8.2, "1.5 eV": 8.1, "2 eV": 9.5, "3 eV": 31, "5 eV": 9.4}, "colour_CIELAB": {"L*": 75, "a*": -4, "b*": -9, "C*": 10}, "sunlight_absorbed_by_an_opaque_piece_percent": 49, "daylight_through_a_10_nm_film_percent": 23, "width_of_hyperbolic_range_eV": 0.0, "absorption_of_a_small_sphere_in_water_um2_per_um3": {"400 to 700 nm": 6.9, "700 to 1350 nm": 7.6}, "mean_interband_ε2_from_800_to_2500_nm": 22}, "structure": {"cell": {"a": 4.255, "c": 5.904}, "sites": [["Pt", "1a", 0, 0, 0], ["Al", "4i", 0, 0.5, 0.2324], ["Ge", "1d", 0.5, 0.5, 0.5]], "relaxed_in": "r²SCAN", "starting_structure": "a guess, made by putting other elements into another crystal's structure, and relaxing or resizing it with learned potentials"}, "ground_state": {"method": "r²SCAN", "program": "dft", "energy_above_hull_meV_per_atom": 0, "magnetic_order": "none"}, "notes_on_the_results": {"notes": ["The free electrons' plasma energy is 4.02 eV (4.1 across c and 4.0 along c). The mean ε₁ first rises through zero at 1.30 eV, but with an ε₂ of 8.2 that is too damped to count as a plasmon. The lowest zero that is sharp, or has little loss, is the plasmon at 16.87 eV.", "Up to 8 eV, the mean ε₂ of the transitions between bands has a local peak of 32 at 2.9 eV. It is already over 1 at 0.3 eV, the lowest energy that is looked at, so no onset is given. A clear window, in which it stays under 1 just above the plasmon, is looked for only where the plasmon lies under 5 eV.", "At 633 nm, depending on the polarisation, it reflects 37% across c and 44% along c, a contrast of 7 points.", "Between 0.5 and 5 eV, a small sphere of it in water absorbs with its most prominent peak at 1.32 eV, where its cross-section for each volume is 11 μm² per μm³ and ε is −2.8 + 9.6i for the polarisation that absorbs most. By 5 eV that cross-section has risen further, to 52. The sphere's plasmon needs ε₁ near −3.5 and a small ε₂.", "From 1.04 eV to 1.37 eV, ε₁ is negative for one polarisation and positive for another. But to count as hyperbolic it has to be larger in size than ε₂ in both, and no such range is 0.05 eV wide. Within that stretch it comes nearest at 1.21 eV, where ε is −8.6 + 12i across c and 4.7 + 6.1i along c."]}, "run_times": {"this_property": ["r²SCAN single point with independent-particle optics (6 atoms, 500 k-points, 60 bands, k·p interpolation between the k-points): 33 s on 4 vCPUs (AMD EPYC)."]}}